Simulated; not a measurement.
{"formula": "La2AgAlTe5", "space_group": "Cmc2_1", "property": "phonon spectrum", "method": {"name": "harmonic phonons by finite displacements in r²SCAN+rVV10", "program": "The DFT code for the forces and phonopy 4.13 for the interpolation, with our own scripts for the force constants and sums", "known_error": "In our tests of r²SCAN on insulators without moments, the highest optical frequency at Γ, without any longitudinal shift, was typically 1.3% from the measured one (91 crystals) and the entropy at 298 K 1.2% (62), with nine in ten within about 6 and 4%, but one soft polar mode was 30% too low."}, "notes": ["The force constants are from frozen waves at 6 distinct wavevectors, on a superlattice that is at least 8 Å across.", "The LO–TO splitting is from Born charges and ε∞ found by perturbation theory with r²SCAN.", "The optical frequencies at Γ are without the shift of the longitudinal modes.", "On a superlattice under 10 Å across the displacements may be off by 5% or more, since it has few of the long waves on which they rest.", "The sums over the modes are given whether or not the crystal survives to each temperature, and leave out anharmonicity and thermal expansion.", "An instability between the calculated wavevectors could be missed, as could a weak one to a uniform strain.", "The Debye temperature is that of a Debye spectrum with the same mean frequency, and can lie far from the usual one, which rests on the sound waves.", "The dispersion's lines are in the reciprocal axes of the conventional cell, and run from Γ up to the wave that doubles the primitive cell. A point with * is interpolated, which is least sure for the lowest branches, and can make a real mode imaginary. At ζ = 0 the longitudinal modes have their shift for that direction. On a superlattice under 10 Å across, a low mode with * can be off by half or more, as one was in our test of HfVGe.", "Wavevectors q are in the reciprocal axes of the conventional cell. After ≡ comes the shortest equivalent one.", "The values leave out spin–orbit coupling.", "The remaining notes are on the crystal's structure and ground state.", "r²SCAN+rVV10 puts Cu's and Ag's filled d levels too high, so such a compound's gap is typically 0.6 to 1.1 eV too narrow, and can close."], "structure": {"cell": {"a": 4.345, "b": 19.621, "c": 12.814}, "sites": [["Ag", "4a", 0, 0.2221, 0], ["La", "4a", 0, 0.1191, 0.3404], ["La", "4a", 0, 0.1281, 0.7236], ["Al", "4a", 0, 0.4265, 0.5692], ["Te", "4a", 0, 0.0421, 0.9596], ["Te", "4a", 0, 0.2894, 0.3537], ["Te", "4a", 0, 0.3118, 0.6702], ["Te", "4a", 0, 0.3634, 0.0286], ["Te", "4a", 0, 0.4971, 0.7432]], "relaxed_in": "r²SCAN+rVV10", "starting_structure": "a calculated one from the Alexandria database"}, "values": {"has_imaginary_modes": false, "highest_frequency_cm-1": 356, "optical_frequencies_at_gamma_cm-1": [30, 31, 35, 36, 41, 43, 46, 46, 49, 57, 60, 60, 64, 66, 68, 71, 71, 77, 81, 83, 85, 86, 88, 89, 93, 95, 98, 101, 105, 109, 110, 113, 114, 117, 119, 120, 121, 123, 123, 130, 137, 139, 140, 147, 148, 272, 273, 273, 276, 348, 355], "highest_longitudinal_frequency_at_gamma_cm-1": 356, "frequencies_at_zone_boundary_cm-1": {"q = (0, 0, 1/2)": [20, 20, 24, 24, 35, 35, 41, 41, 42, 42, 51, 51, 55, 55, 57, 57, 69, 69, 71, 71, 77, 77, 80, 80, 91, 91, 91, 91, 95, 95, 105, 105, 107, 107, 113, 113, 120, 120, 122, 122, 124, 124, 139, 139, 141, 141, 150, 150, 274, 274, 275, 275, 355, 355], "q = (1/2, 1/2, 0)": [20, 20, 35, 36, 46, 48, 55, 58, 58, 60, 62, 62, 67, 68, 70, 74, 74, 77, 81, 84, 86, 88, 89, 91, 93, 93, 97, 102, 104, 105, 108, 109, 111, 114, 116, 118, 120, 121, 123, 124, 130, 134, 138, 141, 143, 144, 148, 152, 272, 272, 292, 300, 317, 317], "q = (1/2, 1/2, 1/2)": [20, 20, 36, 36, 46, 46, 56, 56, 60, 60, 64, 64, 66, 66, 72, 72, 76, 76, 82, 82, 86, 86, 90, 90, 95, 95, 97, 97, 105, 105, 108, 108, 112, 112, 118, 118, 120, 120, 124, 124, 135, 135, 140, 140, 142, 142, 149, 149, 272, 272, 296, 296, 317, 317], "q = (1, 0, 0) ≡ (0, 1, 0)": [23, 24, 26, 29, 32, 34, 38, 41, 42, 46, 51, 53, 54, 58, 60, 62, 64, 65, 67, 69, 71, 75, 82, 83, 83, 86, 93, 94, 98, 98, 103, 106, 107, 108, 113, 117, 120, 121, 121, 123, 126, 128, 133, 135, 142, 144, 147, 151, 272, 273, 276, 281, 351, 353], "q = (1, 0, 1/2) ≡ (0, 1, 1/2)": [28, 28, 30, 30, 32, 32, 38, 38, 46, 46, 51, 51, 55, 55, 60, 60, 68, 68, 69, 69, 74, 74, 76, 76, 88, 88, 94, 94, 94, 94, 106, 106, 107, 107, 116, 116, 121, 121, 122, 122, 125, 125, 137, 137, 142, 142, 151, 151, 274, 274, 276, 276, 352, 352]}, "dispersion_cm-1": {"(ζ, 0, 0)": {"ζ = 0": [0, 0, 0, 30, 31, 35, 36, 41, 43, 46, 47, 49, 57, 60, 60, 64, 66, 68, 71, 71, 77, 81, 83, 85, 86, 88, 89, 93, 95, 98, 101, 105, 110, 112, 113, 114, 117, 119, 120, 123, 123, 130, 137, 139, 140, 147, 148, 149, 272, 273, 273, 285, 348, 355], "ζ = 1/2*": [20, 20, 35, 36, 47, 48, 55, 57, 58, 61, 62, 63, 65, 67, 70, 74, 74, 78, 82, 84, 86, 87, 91, 92, 92, 93, 96, 102, 104, 105, 108, 109, 110, 113, 117, 119, 119, 121, 122, 124, 130, 134, 139, 141, 143, 144, 148, 152, 272, 272, 292, 300, 317, 317], "ζ = 1": [23, 24, 26, 29, 32, 34, 38, 41, 42, 46, 51, 53, 54, 58, 60, 62, 64, 65, 67, 69, 71, 75, 82, 83, 83, 86, 93, 94, 98, 98, 103, 106, 107, 108, 113, 117, 120, 121, 121, 123, 126, 128, 133, 135, 142, 144, 147, 151, 272, 273, 276, 281, 351, 353]}, "(0, ζ, 0)": {"ζ = 0": [0, 0, 0, 30, 31, 35, 36, 41, 43, 46, 46, 49, 57, 60, 60, 65, 66, 68, 71, 71, 77, 81, 83, 86, 88, 88, 89, 93, 95, 98, 101, 105, 109, 110, 114, 117, 118, 120, 121, 122, 123, 130, 130, 138, 140, 143, 147, 151, 272, 273, 276, 281, 348, 356], "ζ = 1/2*": [13, 15, 25, 30, 32, 34, 36, 40, 42, 44, 48, 50, 55, 60, 61, 64, 65, 67, 68, 71, 77, 78, 82, 84, 85, 86, 90, 93, 97, 99, 103, 105, 108, 110, 111, 116, 118, 121, 122, 123, 124, 129, 132, 135, 142, 144, 146, 151, 272, 273, 276, 281, 349, 355], "ζ = 1": [23, 24, 26, 29, 32, 34, 38, 41, 42, 46, 51, 53, 54, 58, 60, 62, 64, 65, 67, 69, 71, 75, 82, 83, 83, 86, 93, 94, 98, 98, 103, 106, 107, 108, 113, 117, 120, 121, 121, 123, 126, 128, 133, 135, 142, 144, 147, 151, 272, 273, 276, 281, 351, 353]}, "(0, 0, ζ)": {"ζ = 0": [0, 0, 0, 31, 31, 35, 36, 41, 43, 46, 47, 49, 57, 60, 60, 64, 66, 68, 71, 72, 78, 81, 83, 85, 86, 89, 89, 93, 95, 98, 101, 105, 109, 111, 113, 115, 119, 120, 121, 123, 123, 123, 137, 139, 140, 144, 148, 152, 272, 273, 276, 276, 355, 355], "ζ = 1/4*": [10, 13, 22, 28, 32, 33, 37, 41, 43, 45, 46, 51, 57, 59, 59, 63, 67, 69, 72, 72, 73, 79, 81, 83, 89, 90, 90, 92, 94, 100, 102, 106, 108, 109, 112, 114, 118, 121, 122, 123, 123, 124, 137, 139, 140, 143, 148, 151, 272, 274, 275, 276, 355, 355], "ζ = 1/2": [20, 20, 24, 24, 35, 35, 41, 41, 42, 42, 51, 51, 55, 55, 57, 57, 69, 69, 71, 71, 77, 77, 80, 80, 91, 91, 91, 91, 95, 95, 105, 105, 107, 107, 113, 113, 120, 120, 122, 122, 124, 124, 139, 139, 141, 141, 150, 150, 274, 274, 275, 275, 355, 355]}}, "density_of_states": {"bin_width_cm-1": 20, "percent_of_modes": [0, 9, 12, 15, 16, 17, 12, 6, 0, 0, 0, 0, 0, 5, 3, 1, 2, 1]}, "mean_frequency_cm-1": 112, "mean_frequency_by_element_cm-1": {"Ag": 58, "La": 94, "Al": 269, "Te": 98}, "debye_temperature_of_the_mean_frequency_K": 214, "widest_gap_cm-1": 119, "branch_groups": [{"branches": 48, "range_cm-1": [0, 152], "kinetic_energy_percent": {"Te": 61, "La": 25, "Ag": 12}}, {"branches": 4, "range_cm-1": [271, 300], "kinetic_energy_percent": {"Al": 85, "Te": 14}}, {"branches": 2, "range_cm-1": [317, 356], "kinetic_energy_percent": {"Al": 89, "Te": 11}}], "zero_point_energy_meV_per_atom": 20.8, "vibrational_free_energy_meV_per_atom": {"50 K": 19, "100 K": 11, "200 K": -19, "298 K": -61, "600 K": -233, "1000 K": -520}, "vibrational_entropy_J_per_K_mol_atoms": {"50 K": 9.1, "100 K": 20.8, "200 K": 36.0, "298 K": 45.4, "600 K": 62.6, "1000 K": 75.2}, "isochoric_heat_capacity_J_per_K_mol_atoms": {"50 K": 13.4, "100 K": 19.9, "200 K": 23.3, "298 K": 24.1, "600 K": 24.7, "1000 K": 24.9}, "isochoric_specific_heat_at_298_K_J_per_g_K": 0.207, "mean_on_site_force_constant_N_per_m": {"Ag": 29, "La": 82, "Al": 125, "Te": 88}, "rms_displacement_along_one_axis_at_298_K_Å": {"Ag": 0.208, "La": 0.107, "Al": 0.113, "Te": 0.111}, "rms_displacement_along_one_axis_at_0_K_Å": {"Ag": 0.06, "La": 0.04, "Al": 0.055, "Te": 0.041}, "rms_displacement_by_axis_at_298_K_Å": {"Ag": {"a": 0.164, "b": 0.197, "c": 0.252}, "La": {"a": 0.091, "b": 0.121, "c": 0.108}, "Al": {"a": 0.103, "b": 0.131, "c": 0.104}, "Te": {"a": 0.111, "b": 0.114, "c": 0.108}}}, "ground_state": {"method": "r²SCAN+rVV10", "program": "dft", "energy_above_hull_meV_per_atom": 40, "magnetic_order": "none"}, "notes_on_the_results": {"notes": ["The zone's boundary is listed only where a wave doubles the cell. The softest mode there has 55% of its kinetic energy on Te, 29% on La and 14% on Ag, and moves the atoms mostly along b."]}, "run_times": {"this_property": ["r²SCAN+rVV10 single point, 145 runs: from 28 s (18 atoms, 64 k-points) to 2.7 min (36 atoms, 32 k-points) on 16 vCPUs, summing to 3.3 h.", "r²SCAN DFPT permittivity and Born charges with their ground state (18 atoms, 81 k-points, further k-points of its own for the field's response): 6.7 min on 16 vCPUs (Intel Xeon).", "phonopy, phonon spectrum and thermal properties from given force constants (18 atoms): 2 s on 4 vCPUs (AMD EPYC).", "phonopy, phonon density of states from given force constants (18 atoms): 1 s on 4 vCPUs (AMD EPYC).", "phonopy, phonon dispersion from given force constants (18 atoms): 1 s on 4 vCPUs (AMD EPYC).", "Together these used 55 vCPU-hours."]}}